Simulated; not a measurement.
{"fragment": "Ir(cyclo[C(CHCH3)CHCHCHCH])(cod)", "formula": "IrC15H20", "abbreviations": {"cod": "1,5-cyclooctadiene, C8H12"}, "face": "Ir(111)", "about": "Part of a network of reactions for the thermal atomic layer deposition of Ir on itself. The slab was cut from the crystal at rev-vdW-DF2's lattice (a = 3.859 Å), and is 11.1 Å thick, with its lowest 67% of atoms held. In rev-vdW-DF2's tests of this slab with Cl, CO and an adatom, a finer k-mesh than the energies' moved an energy of adsorption by up to 0.02 eV (1.0%), a wider cell (where the site was the same) by 0.05 eV (2.3%), and more held layers by 0.06 eV (2.9%), where the percentages are of those energies' mean size.", "method": "Plane-wave PAW DFT. rev-vdW-DF2 made the structures and vibrations, from starts that learned potentials proposed, and r²SCAN+rVV10, optB88-vdW and RPBE are single points on those structures. optB88-vdW is close kin to rev-vdW-DF2, so their agreement shows little, and RPBE has no dispersion, so it binds large fragments too weakly. A star marks what is adsorbed. Each fragment is alone in its cell on a clean face, where a film that grows is crowded and rough. Energies are electronic, with no zero-point energy unless they say so. The slab is Ir150, with its lowest 100 atoms held, in a cell of 1.61 nm² by 30 Å, with a dipole correction. Its k-mesh is 2×2 shifted for structures and 3×3 shifted for energies, which are extrapolated from a Gaussian smearing of 0.2 eV. Each energy had a search for lower electronic states. rev-vdW-DF2's also tested for a magnet, and the other methods have spin only where it found one. Free molecules and solids were relaxed in rev-vdW-DF2 too, in cells and meshes of their own, and each method has one cutoff for them and the slab. Atoms count as bonded within 1.22 times the sum of their covalent radii plus 0.1 Å, and hollows of different stacking aren't told apart. Wavenumbers are with the slab held still, so by the reduced mass the stretch of a bond to one of its atoms is too low, by up to about half where that atom is much the lighter.", "search": "The learned potential PET-MAD relaxed 112 starts, which were made by docking it at random sites. It then tried 96 changes to the lowest. Another learned potential relaxed 144 more starts. DFT relaxed 2 of the proposed structures.", "known_errors": ["Against 9 binding energies of H, O and small molecules on Ru, Rh and Ir, derived from measurements, the mean absolute error was 0.33 eV (29% of the mean size) in rev-vdW-DF2, 0.49 (43%) in r²SCAN+rVV10, 0.33 (29%) in optB88-vdW and 0.29 (25%) in RPBE. In rev-vdW-DF2, all of them were too strong. RPBE's error is mostly that of NH₃ and two alkanes, which it binds too weakly or not at all. In rev-vdW-DF2, 7 differences between them of over 0.2 eV (0.61 on average) were 25% off, and 100% had the right sign. So rev-vdW-DF2 missed our pass mark (0.2 eV and 25%, with differences under 50% off and 85% right in sign). Trends between faces are barely tested. No measured case had a halogen, a precursor or a large ligand, or was on Mo or a compound.", "In all 26 whole reactions that were checked against tabulated enthalpies (of metal halides, carbonyls and RuO₄), all four methods put the way from the gaseous precursor to the film too far uphill, by a mean 1.6 to 1.9 eV a molecule (47% to 57% of the mean size). Their spread doesn't show this error, and how it's shared among the steps is unknown.", "A random 75 early fragments were searched again, about three times as hard and from another seed. In rev-vdW-DF2 that found a state over 0.1 eV lower (3% of a mean formation energy) in 6 of them, by at most 0.8 eV. The larger ones among them had had about 50 to 65 starts on PET-MAD, where later ones have 112."], "first_starts_that_became_something_else_on_PET-MAD": {"Ir(cyclo[CCH2CH2CHCHCH2CH2CH])(cyclo[C(CHCH3)CHCHCHCH])* + H*": 10, "IrH(cyclo[CCH2CH2CHCHCH2CH2CH])(cyclo[C(CHCH3)CHCHCHCH])*": 6, "Ir(cyclo[C(CHCH3)CCHCHCH])(cod)* + H*": 4, "Ir(cyclo[C(CHCH3)CHCCHCH])(cod)* + H*": 1, "others": 2}, "formation_energy_eV": {"reaction": "Ir(solid) + 15 CH4(g) → Ir(cyclo[C(CHCH3)CHCHCHCH])(cod)* + 20 H2(g)", "rev-vdW-DF2": 11.64, "r²SCAN+rVV10": 12.89, "optB88-vdW": 11.68, "RPBE": 17.09, "range": "5.45 eV, 41% of their mean size (1.25 eV without RPBE)", "signs": "agree"}, "in_rev-vdW-DF2": {"bonded": "Ir to 3 Ir; C to 1 Ir (×5)", "bonds_to_the_slab_Å": {"Ir1–Ir(s)": [2.57, 2.67, 2.84], "C6–Ir(s)": [2.15], "C8–Ir(s)": [2.48], "C9–Ir(s)": [2.17], "C13–Ir(s)": [2.18], "C15–Ir(s)": [2.09]}, "own_bonds_Å": {"C2–C6": 1.51, "C6–C8": 1.46, "C8–C9": 1.46, "Ir1–C11": 2.13, "C9–C11": 1.52, "C11–C13": 1.5, "C8–C15": 1.48, "C13–C15": 1.51, "Ir1–C17": 2.17, "Ir1–C19": 2.18, "C17–C19": 1.43, "C19–C21": 1.52, "C21–C24": 1.54, "Ir1–C27": 2.22, "C24–C27": 1.51, "Ir1–C29": 2.23, "C27–C29": 1.41, "C29–C31": 1.52, "C17–C34": 1.51, "C31–C34": 1.54}, "bader_charge_e": 0.1, "bader_charges_e": {"Ir1": 0.39, "C2": 0.03, "C6": -0.07, "C8": -0.07, "C9": -0.09, "C11": -0.06, "C13": -0.08, "C15": -0.1, "C17": -0.07, "C19": -0.1, "C21": 0.05, "C24": 0.04, "C27": -0.08, "C29": -0.08, "C31": 0.05, "C34": 0.06}, "work_function_eV": {"clean": 5.75, "with_it": 4.36}, "d_band_centre_of_the_bonded_atoms_when_clean_eV": -2.13, "largest_move_of_a_slab_atom_Å": 0.25, "wavenumbers_cm-1": "47 58 70 90 93 100 122 159 190 199 206 237 245 258 265 286 292 324 340 373 401 435 439 463 476 489 516 546 605 641 658 672 681 743 779 794 811 831 837 850 861 869 873 892 912 918 946 956 959 962 965 977 983 996 1019 1020 1048 1050 1056 1076 1133 1142 1159 1165 1174 1190 1209 1216 1219 1224 1266 1276 1279 1306 1311 1313 1337 1350 1350 1368 1400 1412 1415 1422 1433 1439 1449 1461 2854 2888 2906 2907 2910 2920 2932 2937 2956 2961 2965 2968 2990 2991 2996 3004 3010 3025 3040 3057", "poses_and_their_eV_above_it_on_the_structures_mesh": [["Ir to 3 Ir; C to 1 Ir (×5)", 0.0], ["Ir to 3 Ir; C to 1 Ir (×6)", 0.19]], "structure_Å": "Ir1 0.00 0.00 2.19; C2 5.69 2.51 3.00; H3 6.70 2.93 2.91; H4 5.48 2.34 4.07; H5 4.98 3.27 2.62; C6 5.58 1.20 2.24; H7 6.34 0.47 2.56; C8 4.27 0.58 2.14; C9 2.96 1.20 2.27; H10 2.89 2.21 2.69; C11 2.03 0.13 2.81; H12 2.06 0.14 3.91; C13 2.61 -1.14 2.24; H14 2.35 -2.08 2.74; C15 4.09 -0.89 2.07; H16 4.78 -1.51 2.65; C17 -0.30 1.57 3.66; H18 0.19 2.48 3.31; C19 -1.55 1.25 3.07; H20 -1.90 1.98 2.32; C21 -2.67 0.49 3.75; H22 -3.63 0.87 3.37; H23 -2.66 0.71 4.83; C24 -2.60 -1.03 3.50; H25 -3.20 -1.27 2.61; H26 -3.06 -1.59 4.34; C27 -1.20 -1.53 3.26; H28 -1.14 -2.47 2.70; C29 -0.09 -1.19 4.07; H30 0.75 -1.89 4.05; C31 -0.20 -0.34 5.34; H32 -1.19 -0.49 5.78; H33 0.52 -0.71 6.08; C34 0.06 1.16 5.07; H35 -0.51 1.78 5.79; H36 1.12 1.40 5.26; Ir(s) -1.05 -1.12 0.01; Ir(s) 1.71 -1.15 0.25; Ir(s) 0.35 1.33 0.02; Ir(s) 5.84 1.30 0.10; Ir(s) 3.04 1.32 0.11; Ir(s) 4.45 -1.14 0.02"}, "notes_on_the_results": {"doubts": ["It has a ring that lies on the slab, and holds its Ir by only one carbon, so it's well on the way to splitting."]}, "run_times": ["a search for a fragment's poses with the learned potential PET-MAD (186 atoms): 2,167 s on 16 vCPUs (AMD EPYC).", "relaxations with a learned potential, and not DFT (186 atoms): 39 s on one shared H100.", "rev-vdW-DF2 relaxation of a slab, 3 runs (150 to 186 atoms): 177 to 1,030 s each on 16 vCPUs (AMD EPYC).", "a run of the DFT code that needed more memory, 2 runs (150 to 186 atoms): 260 to 390 s each on 16 vCPUs (AMD EPYC).", "rev-vdW-DF2 single point on a slab, with a search for lower electronic states, 2 runs (150 to 186 atoms): 962 to 991 s each on 32 vCPUs (AMD EPYC).", "r²SCAN+rVV10 single point on a slab, with a search for lower electronic states, 2 runs (150 to 186 atoms): 475 to 914 s each on 16 vCPUs (AMD EPYC).", "optB88-vdW single point on a slab, with a search for lower electronic states, 2 runs (150 to 186 atoms): 189 to 264 s each on 16 vCPUs (AMD EPYC).", "RPBE single point on a slab, with a search for lower electronic states, 2 runs (150 to 186 atoms): 123 to 260 s each on 16 vCPUs (AMD EPYC).", "rev-vdW-DF2 single point on a slab, with a search for lower electronic states (150 atoms): 111 s on 16 vCPUs (AMD EPYC).", "rev-vdW-DF2 force constants of an adsorbate by finite differences in the DFT code, 6 runs (186 atoms): 2,455 to 3,009 s each on 16 vCPUs (AMD EPYC)."]}